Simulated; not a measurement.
{"formula": "MgHf2O5", "space_group": "Cmcm", "property": "point defect", "of": {"defect": "interstitial Hf"}, "method": {"name": "r²SCAN supercell at one k-point, searched from several starting structures in PBEsol, corrected for its size, and set against HSE06's band edges", "program": "VASP 6.6.1, with our DFT code for the band edges and the permittivity, and pydefect 0.10.1 for the correction", "known_error": "This sort of defect wasn't checked systematically, but donors' levels deeper than 0.1 eV were 0.4 eV from measured ones on average, and anion vacancies' 0.6 eV; formation energies were 0.5 eV off for Schottky and Frenkel pairs, nearly all in halides, and a like calculation of neutral oxygen vacancies was 0.8 eV off."}, "notes": ["Charges from +4 to 0 were calculated, in a supercell of 80 atoms whose images lie 10.3 Å apart. There, at one mean-value k-point, away from Γ, VASP relaxed 14 defect structures with PBEsol, and then, with r²SCAN, the best at each charge that the defect held. A relaxation stops, often at its first step in the second functional, once it is predicted to gain under 4 meV more in the first or 8 meV in the second, and that gain is counted. One that runs out of steps may have up to 50 meV left. The size correction (after Kumagai and Oba) uses a static permittivity of 11.0 to 13.0 by axis.", "Where Hf has a partly filled d or f shell, its levels are less sure, since r²SCAN misplaces such a shell.", "The remaining notes are on the crystal's structure and ground state.", "The gap in r²SCAN is typically 20 to 30% too narrow, by our tests."], "caution": "Some of these results are doubtful; see the notes after them.", "values": {"host_band_gap_eV": 6.45, "stable_charges": [4, 3, 2, 1, 0], "further_charges_may_be_stable": true, "transition_levels": [{"charges": "+4/+3", "above_valence_band_eV": 4.35, "below_conduction_band_eV": 2.1}, {"charges": "+3/+2", "above_valence_band_eV": 4.41, "below_conduction_band_eV": 2.04}, {"charges": "+2/+1", "above_valence_band_eV": 4.88, "below_conduction_band_eV": 1.57}, {"charges": "+1/0", "above_valence_band_eV": null, "below_conduction_band_eV": null}], "formation_energy_with_fermi_level_at_valence_band_top_eV": {"+4": -14.77, "+3": -10.42, "+2": -6.01, "+1": -1.13, "0": null}, "formation_energy_with_fermi_level_in_mid_gap_eV": -1.87, "growth_for_these_energies": {"favours_the_defect": "most", "chemical_potentials_from_elements_at_0_K_eV": {"Hf": -0.06}, "in_equilibrium_with": ["the phases into which the crystal would decompose, in its place", "solid HfO₂ from the Materials Project", "solid Hf₆O (structure by analogy)"]}, "opposite_growth": {"chemical_potentials_from_elements_at_0_K_eV": {"Hf": -9.21}, "in_equilibrium_with": ["the phases into which the crystal would decompose, in its place", "O₂ gas at 1000 K and 1 bar", "solid HfO₂ from the Materials Project"], "adds_to_formation_energy_eV": 9.14}, "unpaired_electrons": {"+4": 0, "+3": 1, "+2": 0, "+1": 1}, "capture_of_a_carrier": {"charge_before": 3, "captures": "hole", "zero_phonon_line_eV": 4.35, "relaxation_energy_eV": 1.34, "mean_phonon_energy_meV": 53, "huang_rhys_factor": null, "classical_barrier_to_nonradiative_capture_eV": 1.69, "emission_peak_if_radiative_eV": 3.01, "emission_width_at_300_K_eV": 0.71}}, "structure": {"cell": {"a": 3.953, "b": 10.297, "c": 10.407}, "sites": [["Mg", "4c", 0, 0.1854, 0.25], ["Hf", "8f", 0, 0.1369, 0.5684], ["O", "4c", 0, 0.7717, 0.25], ["O", "8f", 0, 0.0491, 0.1136], ["O", "8f", 0, 0.3063, 0.0672]], "relaxed_in": "r²SCAN", "starting_structure": "a guess, made by putting other elements into another crystal's structure, and relaxing or resizing it with learned potentials"}, "ground_state": {"method": "r²SCAN", "program": "our DFT code", "energy_above_hull_meV_per_atom": 42, "magnetic_order": "none"}, "notes_on_the_results": {"notes": ["Aligned by the mean electrostatic potential, HSE06's valence-band top lies 0.73 eV below r²SCAN's, and its conduction-band bottom 0.25 eV above r²SCAN's, whose gap is 5.47 eV with the supercell's settings. These values leave out spin–orbit coupling, which hardly changes the ground state's gap. Unless it is said below, a deep level stays put while those edges move, so its depth changes by that edge's shift.", "The level (+1/0) isn't given: a further electron may well be held like the one before it, but this method can't show how deeply. It isn't known whether the defect can turn negative.", "At a charge of +4, it has 6 O at 2.13 to 2.20 Å, and 2 O atoms have moved 0.7 Å towards it. At a charge of +3, with one unpaired electron and 58% of the atoms' spin on one Hf, it has 7 O at 2.17 to 2.41 Å. At a charge of +2, it has 7 O at 2.17 to 2.49 Å. At a charge of +1, with one unpaired electron and 71% of the atoms' spin on two Hf, it has 7 O at 2.09 to 2.54 Å.", "These energies put the crystal 42 meV per atom above its competing phases of other formulas, so it is taken as level with them, which narrows the chemical potentials' range or fixes them. From its element at 0 K, whatever else that would form, it costs 0.06 eV less.", "At a charge of +3 the defect can capture a hole from the valence-band top, which frees 4.35 eV. The atoms then move, by 11.1 amu^½ Å in mass-weighted distance, and give 1.34 eV to phonons, so the emission peaks at 3.01 eV. Of that relaxation, 0.50 eV is the correction for the cell's size, mostly for the ions' polarisation beyond it. The motion and its forces are only those within the cell. By the forces that set off that motion, the phonons' mean energy is 53 meV, and so the Huang–Rhys factor is 26. That makes the band 0.63 eV wide at half its height in the cold, and 0.71 eV at 300 K. The two states' parabolas cross 1.7 eV up, which is the classical barrier to capture without light. Any error in HSE06's gap passes into these energies. Stiff modes rule the phonons' mean energy, and far softer ones the atoms' motion, so that Huang–Rhys factor can't be trusted. The hole is taken from its band's edge, though by this method it first traps itself in this crystal, by 0.79 eV, which would lower the zero-phonon line by as much. In our tests in GaN, this method's emission peaks were 0.15 to 0.9 eV too low.", "These further numbers aren't settled. By r²SCAN's own states, at +4, +3, +2, +1 and 0, (+1/0) lies 0.45 eV inside the conduction band.", "These numbers aren't settled, and are only for information. With the Fermi level at the valence-band top, the formation energy came out at 5.27 eV or less at a charge of 0. A bound isn't a run's energy, but that of the next charge with a weakly bound carrier added.", "O₂ is taken as no richer than at 1000 K and 1 bar, and all else is at 0 K. With the Fermi level less than 3.69 eV above the valence-band top its energy is below zero, so it would form until it had pushed the Fermi level back.", "The size correction reaches 2.9 eV, so the energy at a charge of +4 and +3 is less sure. The charge +3 is stable by only 0.03 eV, which is within this method's error, so it may not be stable at all. Each charge's spin was chosen at a k-point that splits degenerate levels, and in PBEsol unless another came close there, so a higher one may be the true one. Only its likeliest places were calculated, so a lower one may have been missed. Only the nearest neighbours are listed, so longer bonds may be left out. HSE06 often makes so wide a gap too narrow, by a few tenths of an eV or, in the widest, by over 2 eV, so levels may lie further from one edge or both than is given, and one just inside the true gap may be missed. The edges' error also passes into the formation energies of charged states, and of those with a shallow or localised carrier."]}, "run_times": {"this_property": ["Our DFT code, r²SCAN single point (16 atoms, 48 k-points): 11 s on 4 vCPUs (AMD EPYC).", "Our DFT code, HSE06 single point with band energies (16 atoms, 24 k-points, bands at 2 k-points): 48 s on 16 vCPUs (AMD EPYC).", "Our DFT code, r²SCAN single point with band energies (16 atoms, 96 k-points, bands at 4 k-points): 11 s on 4 vCPUs (AMD EPYC).", "Our DFT code, r²SCAN DFPT Γ-point phonons, permittivity and Born charges with their ground state (16 atoms, 48 k-points, further k-points of its own for the field's response): 34 s on 16 vCPUs (AMD EPYC).", "pydefect, finite-size charge corrections, 16 runs: 2 to 3 s each on 4 vCPUs (AMD EPYC), summing to 45 s.", "Its runs, timed or not, include those on the perfect crystal, and any on an element, but not those behind its hull of competing phases."]}}